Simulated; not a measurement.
{"formula": "La2RhCuGe2", "space_group": "P-6m2", "property": "electric field gradients and quadrupole couplings", "method": {"name": "r²SCAN", "program": "dft", "known_error": "In our tests on 74 crystals, 83 quadrupole couplings of various elements lay typically 10% from the measured ones, and within 25% four times in five, though small ones can be far off."}, "notes": ["The gradients are for atoms at rest. Vzz is the tensor's principal value of largest size. A coupling is the size of eQVzz/h, for the isotope's tabulated quadrupole moment Q (Stone, IAEA, INDC(NDS)-0833, 2021). A site's number counts its element's sites in the structure's order."], "caution": "Some of these results are doubtful; see the notes after them.", "values": {"sites": {"La": {"Vzz_1e21_V_per_m2": -7.76, "asymmetry": 0.0, "isotope": "139La", "quadrupole_coupling_size_MHz": 38.7, "highest_NQR_line_MHz": 8.29}, "Rh": {"Vzz_1e21_V_per_m2": 8.79, "asymmetry": 0.0}, "Cu": {"Vzz_1e21_V_per_m2": 6.03, "asymmetry": 0.0, "Vzz_axis": "along c", "isotope": "63Cu", "quadrupole_coupling_size_MHz": 32.1, "highest_NQR_line_MHz": 16.0}, "Ge1": {"Vzz_1e21_V_per_m2": -4.43, "asymmetry": 0.0, "isotope": "73Ge", "quadrupole_coupling_size_MHz": 21.0, "highest_NQR_line_MHz": 3.5}, "Ge2": {"Vzz_1e21_V_per_m2": 5.74, "asymmetry": 0.0, "isotope": "73Ge", "quadrupole_coupling_size_MHz": 27.2, "highest_NQR_line_MHz": 4.54}}}, "structure": {"cell": {"a": 4.245, "c": 8.6}, "sites": [["La", "2g", 0, 0, 0.247], ["Rh", "1c", "1/3", "2/3", 0], ["Cu", "1f", "2/3", "1/3", 0.5], ["Ge", "1d", "1/3", "2/3", 0.5], ["Ge", "1e", "2/3", "1/3", 0]], "relaxed_in": "r²SCAN", "starting_structure": "a calculated one from the Open Quantum Materials Database"}, "ground_state": {"method": "r²SCAN", "program": "dft", "energy_above_hull_meV_per_atom": 38, "magnetic_order": "none"}, "notes_on_the_results": {"notes": ["By Löwdin's projections, Cu's d orbitals hold 9.69 electrons, and dxy + dx²−y² − (dxz + dyz)/2 − dz² is −0.05, with z along the axis of Vzz. These counts move charge from anions to cations, so they compare only between sites with like neighbours, and to about 0.03 electron. A positive imbalance makes Vzz more positive, but uneven p orbitals, which aren't counted, often outweigh it.", "At La, Rh, Ge1 and Ge2, a coarser mesh of k-points may change the gradient by up to a quarter, or by 0.04 × 10²¹ V/m² where it is small."]}, "run_times": {"this_property": ["r²SCAN single point with electric field gradients (6 atoms, 3,610 k-points): 18 s on 16 vCPUs (AMD EPYC).", "r²SCAN single point with electric field gradients (6 atoms, 1,800 k-points): 33 s on 4 vCPUs (AMD EPYC).", "r²SCAN single point (6 atoms, 864 k-points): 26 s on 4 vCPUs (AMD EPYC).", "Together these used 8.7 vCPU-minutes."]}}